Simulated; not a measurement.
{"formula": "SrSn2Se3", "space_group": "Immm", "property": "spin–orbit splittings at the band edges", "method": {"name": "r²SCAN with spin–orbit coupling", "program": "dft", "known_error": "In our tests on 11 semiconductors with no atom heavier than tellurium, r²SCAN's split-off energies were typically 5% under the measured ones (in Carrier and Wei, arXiv:cond-mat/0403409), while its gaps are usually too narrow, and its spin splittings have had only one test against measurement (Sakano et al., arXiv:1205.3005)."}, "notes": ["The bands, and so the gap, were made self-consistent with spin–orbit coupling, with no atom moved.", "The crystal has an inversion, which with time reversal keeps every level twofold, so no band's spins are split.", "Coordinates of k are in the reciprocal axes of the conventional cell."], "caution": "The crystal's structure or ground state is in some doubt; see the notes after the results.", "structure": {"cell": {"a": 4.309, "b": 6.078, "c": 12.957}, "sites": [["Sr", "2a", 0, 0, 0], ["Sn", "4i", 0, 0, 0.3343], ["Se", "2d", 0.5, 0, 0.5], ["Se", "4j", 0.5, 0, 0.1714]], "relaxed_in": "r²SCAN+rVV10", "starting_structure": "a calculated one from the Alexandria database"}, "values": {"r²SCAN_gap_without_the_coupling_eV": 0.73, "r²SCAN_gap_with_the_coupling_eV": 0.69, "valence_top_at": "near k = (0, 0.56, 0)", "conduction_bottom_at": "zone-boundary point k = (0.5, 0.5, 0)", "valence_spin_splitting_meV": 0, "valence_spin_splitting_coefficient_α_eV_Å": 0, "conduction_spin_splitting_meV": 0, "conduction_spin_splitting_coefficient_α_eV_Å": 0}, "ground_state": {"method": "r²SCAN+rVV10", "program": "dft", "energy_above_hull_meV_per_atom": 56, "magnetic_order": "none"}, "notes_on_the_results": {"notes": ["Without the coupling, neither edge is a threefold level that lies clear of the other bands, so no split-off energy is given.", "The remaining notes are on the crystal's structure and ground state.", "At its size, the gap in r²SCAN+rVV10 is typically 20 to 40% too narrow, by our tests, and can be under half the real one."]}, "run_times": {"this_property": ["r²SCAN single point, 2 runs (6 atoms): 7 s (72 k-points) and 12 s (240 k-points) on 4 vCPUs (AMD EPYC).", "r²SCAN single point with band energies, 5 runs (6 atoms, 135 k-points): from 8 s (bands at 25 k-points) to 20 s (bands at 138 k-points) on 4 vCPUs (AMD EPYC), summing to 65 s.", "r²SCAN+SOC single point with band energies (6 atoms, 120 k-points, with a search for the band edges over many further k-points): 23 s on 16 vCPUs (AMD EPYC).", "Together these used 12 vCPU-minutes."]}}